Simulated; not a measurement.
{"formula": "Rh2PdSn2", "space_group": "P4/mbm", "property": "orbital make-up of the electronic states", "method": {"name": "r²SCAN, with Löwdin's projections of the states", "program": "our DFT code", "known_error": "In our tests on 61 crystals, our DFT code and VASP agreed within 0.05 eV on a centre and 1 point on a share nine times in ten, but another choice of orbitals often changes a share by 10 to 60% of itself, and typically moves a centre by 0.1 eV, or by 0.3 for an early metal's d and 0.7 for a metal's p."}, "notes": ["Our DFT code projects the states on free atoms' orbitals, made orthogonal by Löwdin's method, and our own script averages over energy, so counts and shares are approximate.", "A shell's centre is the mean energy of the middle 80% of its filled states, over all its element's atoms, and its marks are the means around their 10% and 90% points. Its count includes its share of the bonds, so a formally empty shell has one too.", "Energies are from the Fermi level, and states are counted down to −12 eV, or −17 for Sn 5s and Sn 5p. A shell may have gaps between its marks, so its centre is a mean and needn't be a level. Weight in a distant band can pull a mark far out, and the centre too.", "Densities of states are of both spins, and are converged to about 5%, except beside narrow peaks and in dips. Those at the Fermi level are averaged over about 0.1 eV, so beside a steep edge they take in its tail.", "The rest of the states lies in shells that aren't named, such as most elements' outer s, or in no orbital, as between the atoms. Most metals' empty p shells aren't projected on, so their neighbours' counts and shares take in part of that weight.", "These states are calculated without spin–orbit coupling, which would split Sn 5p."], "structure": {"cell": {"a": 7.512, "c": 3.044}, "sites": [["Rh", "4g", 0.1389, 0.6389, 0], ["Pd", "2b", 0, 0, 0.5], ["Sn", "4h", 0.3416, 0.8416, 0.5]], "relaxed_in": "r²SCAN", "starting_structure": "a calculated one from the Alexandria database"}, "values": {"filled_shells": {"Rh 4d": {"electrons_per_atom": 8.5, "centre_eV": -2.53, "lower_mark_eV": -4.7, "upper_mark_eV": -1.0}, "Pd 4d": {"electrons_per_atom": 9.4, "centre_eV": -2.28, "lower_mark_eV": -3.8, "upper_mark_eV": -1.0}, "Sn 5s": {"electrons_per_atom": 1.3, "centre_eV": -8.46, "lower_mark_eV": -10.3, "upper_mark_eV": -4.5}, "Sn 5p": {"electrons_per_atom": 2.5, "centre_eV": -3.99, "lower_mark_eV": -7.2, "upper_mark_eV": -1.1}}, "states_at_the_fermi_level_per_eV_per_atom": 0.38, "mean_states_per_eV_per_atom_in_ranges_from_the_fermi_level": {"−1.5 to 0 eV": 1.02, "−0.3 to 0 eV": 0.44, "0 to 0.3 eV": 0.36, "0 to 1.5 eV": 0.29}, "shares_at_the_fermi_level_percent": {"Rh 4d": 48, "Sn 5p": 28, "Pd 4d": 14, "Sn 5s": 3, "the rest": 7}, "states_at_the_fermi_level_per_eV_per_atom_of_its_element": {"Rh 4d": 0.46, "Pd 4d": 0.26, "Sn 5s": 0.031, "Sn 5p": 0.27}}, "ground_state": {"method": "r²SCAN", "program": "our DFT code", "energy_above_hull_meV_per_atom": 95, "magnetic_order": "none"}, "notes_on_the_results": {"notes": ["Within 1.5 eV of the Fermi level the density of states, per eV and atom and averaged over about 0.1 eV, is highest (2.34) at −1.40 eV. Within 1.5 eV of the Fermi level it is lowest (0.15) at +1.45 eV."]}, "run_times": {"this_property": ["Our DFT code, r²SCAN single point with density of states (10 atoms, 300 k-points, 1,782-point k-mesh for the density of states): 31 s on 16 vCPUs (Intel Xeon)."]}}